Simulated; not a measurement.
{"formula": "Ba5AgGa2", "space_group": "I4/mcm", "property": "Bader charges", "method": {"name": "r²SCAN, with Bader's analysis of the density", "program": "our DFT code", "known_error": "In our tests on over 100 crystals, our DFT code's and VASP's mean charges of an element differed by 0.01 e in the median, and by about 0.3 e at most, in perchlorates, where our DFT code's match a calculation with all the electrons."}, "notes": ["A Bader charge is not an oxidation state: in a salt it's usually smaller, and in an alloy it also counts how the atoms share the space.", "Our own script averages the atoms' charges, and gives any maximum of the density on a bond between two like atoms of a non-metal or metalloid to those atoms.", "Electrons between the atoms, as in an electride, count as an atom's unless the density has a maximum there."], "structure": {"cell": {"a": 8.552, "c": 17.899}, "sites": [["Ba", "4c", 0, 0, 0], ["Ba", "16l", 0.176, 0.676, 0.1419], ["Ag", "4a", 0, 0, 0.25], ["Ga", "8h", 0.3962, 0.8962, 0]], "relaxed_in": "r²SCAN", "starting_structure": "a calculated one from the Alexandria database"}, "values": {"mean_charges_e": {"Ba": 0.92, "Ag": -1.66, "Ga": -1.43}, "mean_basin_volumes_Å3": {"Ba": 37.8, "Ag": 54.4, "Ga": 40.5}, "electrons_outside_the_atoms_per_formula_unit": 0.1}, "ground_state": {"method": "r²SCAN", "program": "our DFT code", "energy_above_hull_meV_per_atom": 27, "magnetic_order": "none"}, "notes_on_the_results": {"notes": ["The density has maxima away from the nuclei, whose 0.10 electrons per formula unit belong to no atom."]}, "run_times": {"this_property": ["Our DFT code, r²SCAN single point with Bader charges (16 atoms, 147 k-points): 14 s on 16 vCPUs (AMD EPYC)."]}}